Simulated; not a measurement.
{"formula": "C3H3O2N4I", "space_group": "P-1", "property": "band gap", "method": {"name": "HSE06, without phonons or spin–orbit coupling, but for the values that name the coupling", "program": "dft", "known_error": ""}, "notes": ["The change that spin–orbit coupling makes to the gap is from HSE06 made self-consistent with it.", "Coordinates of k are in the reciprocal axes of the conventional cell."], "structure": {"cell": {"a": 6.818, "b": 7.135, "c": 7.844, "alpha": 70.89, "beta": 64.19, "gamma": 84.54}, "sites": [["C", "2i", 0.1853, 0.2748, 0.4248], ["C", "2i", 0.2441, 0.1472, 0.7389], ["C", "2i", 0.2685, 0.9533, 0.8417], ["H", "2i", 0.0144, 0.3106, 0.4867], ["H", "2i", 0.2173, 0.2106, 0.3079], ["H", "2i", 0.2914, 0.407, 0.3666], ["O", "2i", 0.2609, 0.9959, 0.1186], ["O", "2i", 0.3163, 0.702, 0.0846], ["N", "2i", 0.2278, 0.126, 0.5808], ["N", "2i", 0.2409, 0.9343, 0.5856], ["N", "2i", 0.2663, 0.8303, 0.7439], ["N", "2i", 0.2846, 0.8785, 0.0265], ["I", "2i", 0.2411, 0.4184, 0.78]], "relaxed_in": "r²SCAN+rVV10", "starting_structure": "a measured one from the Crystallography Open Database"}, "values": {"band_gap_eV": 3.0, "gap_type": "indirect", "valence_top_at": "zone-boundary point k = (0.5, 0.5, 0.5)", "conduction_bottom_at": "zone-boundary point k = (0, 0.5, 0.5)", "least_direct_gap_eV": 3.06, "least_direct_gap_at": "zone-boundary point k = (0, 0.5, 0)", "band_gap_with_spin_orbit_eV": 2.92, "least_direct_gap_with_spin_orbit_eV": 2.97}, "ground_state": {"method": "r²SCAN+rVV10", "program": "dft", "energy_above_hull_meV_per_atom": 571, "band_gap_eV": 2.19, "band_gap_with_spin_orbit_eV": 2.11, "magnetic_order": "none"}, "run_times": {"this_property": ["HSE06 single point with band energies, 2 runs (26 atoms): 9 s (18 k-points, bands at 3 k-points) and 44 s (36 k-points, bands at 7 k-points) on 16 vCPUs.", "HSE06+SOC single point with band energies (26 atoms, 18 k-points, bands at 3 k-points): 2.7 min on 16 vCPUs (Intel Xeon).", "Together these used 57 vCPU-minutes."]}}